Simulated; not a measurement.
{"formula": "YMg2Al", "space_group": "F-43m", "property": "Bader charges", "method": {"name": "r²SCAN, with Bader's analysis of the density", "program": "our DFT code", "known_error": "In our tests on over 100 crystals, our DFT code's and VASP's mean charges of an element differed by 0.01 e in the median, and by about 0.3 e at most, in perchlorates, where our DFT code's match a calculation with all the electrons."}, "notes": ["Sites are numbered by element in the order of the structure's list, and are given only where an element's atoms differ by 0.05 e or more.", "A Bader charge is not an oxidation state: in a salt it's usually smaller, and in an alloy it also counts how the atoms share the space.", "Our own script averages the atoms' charges, and gives any maximum of the density on a bond between two like atoms of a non-metal or metalloid to those atoms.", "Electrons between the atoms, as in an electride, count as an atom's unless the density has a maximum there."], "caution": "The crystal's structure or ground state is in some doubt; see the notes after the results.", "structure": {"cell": {"a": 7.091}, "sites": [["Y", "4a", 0, 0, 0], ["Mg", "4b", 0.5, 0.5, 0.5], ["Mg", "4c", 0.25, 0.25, 0.25], ["Al", "4d", 0.75, 0.75, 0.75]], "relaxed_in": "r²SCAN", "starting_structure": "a calculated one from the Open Quantum Materials Database"}, "values": {"mean_charges_e": {"Y": 1.07, "Mg": 0.85, "Al": -2.78}, "charges_of_unlike_sites_e": {"Mg1": 1.46, "Mg2": 0.25}, "mean_basin_volumes_Å3": {"Y": 20.2, "Mg": 12.7, "Al": 43.5}}, "ground_state": {"method": "r²SCAN", "program": "our DFT code", "energy_above_hull_meV_per_atom": 92, "magnetic_order": "none"}, "notes_on_the_results": {"notes": ["The remaining notes are on the crystal's structure and ground state.", "Another structure of this formula, one from Alexandria in space group Pmmm, lies 41 meV per atom below the crystal."]}, "run_times": {"this_property": ["Our DFT code, r²SCAN single point with Bader charges (4 atoms, 13×13×13 k-mesh): 17 s on 4 vCPUs (Intel Xeon)."]}}